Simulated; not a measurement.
{"formula": "CsBi3Se5", "space_group": "Pnma", "property": "relaxed structure and ground state", "method": {"name": "LDA", "program": "dft", "in_general": "The crystal is relaxed with density functional theory in a plane-wave PAW code, using LDA, the local density approximation, with spin. DFT starts from a learned potential's guess (PET-MAD or PET-OMat) where that lies near the starting structure, and from the starting structure too where the guess goes far. A few collinear magnetic orders are tried wherever a moment survives, and the relaxation keeps the starting symmetry unless such an order lowers it. All this is at 0 K, for perfectly ordered crystals, without zero-point energy, spin–orbit coupling, a Hubbard U or long-range dispersion forces.", "caveats": ["Spin–orbit coupling, which is left out, may narrow or close this gap. In our tests on 266 insulators with bismuth, pooled over methods from PBE and r²SCAN to hybrids and G₀W₀, it took 0.45 eV off the gap in the median, and up to 1.7.", "Its PAW files were made for PBE, and in tests two programs' LDA formation energies typically differed by 0.01 eV per atom, and by 0.02 in oxides."]}, "values": {"volume_Å3_per_atom": 30.73, "density_g_per_cm3": 6.93, "formation_energy_eV_per_atom": -0.571, "band_gap_eV": 0.88, "least_direct_gap_eV": 0.99, "magnetic_order": "none"}, "structure": {"cell": {"a": 22.061, "b": 4.096, "c": 12.244}, "sites": [["Cs", "4c", 0.2128, 0.25, 0.0113], ["Bi", "4c", 0.0258, 0.25, 0.1369], ["Bi", "4c", 0.1248, 0.25, 0.6981], ["Bi", "4c", 0.4251, 0.25, 0.9087], ["Se", "4c", 0.0635, 0.25, 0.9149], ["Se", "4c", 0.1577, 0.25, 0.4728], ["Se", "4c", 0.2977, 0.25, 0.2567], ["Se", "4c", 0.3854, 0.25, 0.6938], ["Se", "4c", 0.4792, 0.25, 0.1388]], "relaxed_in": "LDA", "starting_structure": "a measured one from the Crystallography Open Database", "before_relaxation": {"space_group": "Pnma", "cell": {"a": 22.74, "b": 4.171, "c": 12.472}, "sites": [["Cs", "4c", 0.212, 0.25, 0.0115], ["Bi", "4c", 0.0238, 0.25, 0.1366], ["Bi", "4c", 0.1237, 0.25, 0.6937], ["Bi", "4c", 0.4255, 0.25, 0.9062], ["Se", "4c", 0.0633, 0.25, 0.9154], ["Se", "4c", 0.1561, 0.25, 0.4714], ["Se", "4c", 0.3011, 0.25, 0.2526], ["Se", "4c", 0.388, 0.25, 0.6942], ["Se", "4c", 0.4808, 0.25, 0.139]]}}, "measured": ["Measured at an unlisted temperature: a = 22.740 Å, b = 4.171 Å and c = 12.472 Å (Kim et al., Chemical Communications, 2006; COD 7100873). The relaxed volume is 6.5% smaller. In the measured cell, the relaxed fractional coordinates put every atom within 0.10 Å of its measured place."], "notes_on_the_results": {"notes": ["Relaxed CsBi₃Se₅: space group Pnma, 36 atoms in the primitive cell, 30.73 Å³ per atom, 6.93 g/cm³", "Neighbours: Cs has 8 Se at 3.50 to 3.74 Å. Bi1 and Bi3 have 6 Se at 2.77 to 3.06 Å [BiSe₆ octahedron, uneven bonds, angles 84 to 93°]. Bi2 has 6 Se at 2.76 to 3.16 Å [BiSe₆ octahedron, uneven bonds, angles 81 to 96°]. Se1 has 4 Bi (1 at 2.84, 2 at 2.91 and 1 at 2.98 Å) and 1 Cs at 3.50 Å. Se2 and Se4 have 3 Bi at 2.77 to 2.92 Å and 2 Cs at 3.55 to 3.73 Å. Se3 has 2 Bi at 2.76 Å (96° apart) and 3 Cs (1 at 3.54 and 2 at 3.74 Å). Se5 has 6 Bi at 2.93 to 3.16 Å.", "Formation energy: −0.571 eV per atom, from bcc Cs (space group Im-3m), rhombohedral Bi (space group R-3m) and trigonal Se (space group P3_121).", "Magnetism: no moments survive from a start with parallel spins.", "Band gap (LDA): 0.88 eV, indirect, from a point near k = (0, 0.15, 0.24) to the zone-boundary point k = (0, 0, 0.5). At their nearest, the two edges' k-points lie 0.27 Å⁻¹ apart. The least direct gap is 0.99 eV, at a point near k = (0, 0, 0.48). Spin–orbit coupling, which is left out, may narrow or close this gap. In our tests on 266 insulators with bismuth, pooled over methods from PBE and r²SCAN to hybrids and G₀W₀, it took 0.45 eV off the gap in the median, and up to 1.7. Here k is in the reciprocal axes of the conventional cell."]}, "run_times": {"this_calculation": ["The learned potential PET-MAD, first guess at the structure, which DFT may not use (36 atoms): 13 s on 4 vCPUs (AMD EPYC).", "LDA single point (36 atoms, 10 k-points, spin-polarised): 39 s on 4 vCPUs (AMD EPYC).", "LDA single point (36 atoms, 42 k-points): 27 s on 16 vCPUs (Intel Xeon).", "LDA relaxation (36 atoms, 10 k-points, 6 steps): 48 s on 16 vCPUs (Intel Xeon).", "LDA single point with band energies, 4 runs (36 atoms, 10 k-points): from 21 s (bands at 25 k-points) to 39 s (bands at 17 k-points) on 16 vCPUs, summing to 2.0 min.", "Together these used 55 vCPU-minutes."]}}